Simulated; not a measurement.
{"formula": "Ba3PtAs4", "space_group": "Immm", "property": "optical response and colour of a metal", "method": {"name": "r²SCAN+rVV10", "program": "dft", "known_error": "In our tests on 21 metals, its reflectance near 633 nm missed the measured one by 4 percentage points in the median, but by 19 to 28 in copper, TiN and AuAl₂, and in an earlier test by 38 in VN."}, "notes": ["The spectrum is that of independent particles, without local fields or spin–orbit coupling. The free electrons' damping isn't calculated, but taken as 0.1 eV. The transitions between bands are smeared by 0.1 eV, and their lifetimes, which would smooth peaks and dips, are left out.", "A reflectance is a flat surface's at normal incidence, and the colour is that of its mirror reflection in daylight. They and ε are means over polarisations. The film is free-standing and has that mean ε, and the sunlight is AM1.5G. The sphere is far smaller than the wavelength, and a value for a range is a mean over photon energy."], "caution": "Some of these results are doubtful; see the notes after them.", "values": {"unscreened_plasma_energy_of_free_electrons_eV": null, "polarisation_of_plasmon_and_onset": "none, as they are those of the mean ε", "lowest_plasmon_eV": null, "interband_onset_eV": null, "reflectance_percent": {"450 nm": 37, "550 nm": 36, "633 nm": 33, "650 nm": 34}, "permittivity_at_633_nm": {"ε1": 9.8, "ε2": 8.1}, "interband_ε2": {"0.5 eV": 7.7, "0.75 eV": 4.2, "1 eV": 4.8, "1.25 eV": 5.6, "1.5 eV": 7.1, "2 eV": 7.9, "3 eV": 13, "5 eV": 6.8}, "colour_CIELAB": {"L*": 66, "a*": -1, "b*": -2, "C*": 2}, "sunlight_absorbed_by_an_opaque_piece_percent": 66, "daylight_through_a_10_nm_film_percent": 40, "width_of_hyperbolic_range_eV": 0.0, "absorption_of_a_small_sphere_in_water_um2_per_um3": {"400 to 700 nm": 8.3, "700 to 1350 nm": 3.1}, "mean_interband_ε2_from_800_to_2500_nm": 5.5}, "structure": {"cell": {"a": 5.114, "b": 5.812, "c": 16.095}, "sites": [["Ba", "2a", 0, 0, 0], ["Ba", "4j", 0.5, 0, 0.3088], ["Pt", "2c", 0.5, 0.5, 0], ["As", "8l", 0, 0.2828, 0.3835]], "relaxed_in": "r²SCAN+rVV10", "starting_structure": "a calculated one from the Alexandria database"}, "ground_state": {"method": "r²SCAN+rVV10", "program": "dft", "energy_above_hull_meV_per_atom": 69, "magnetic_order": "none"}, "notes_on_the_results": {"notes": ["In this method it is a semimetal, whose few free carriers depend on how the Fermi level is smeared. Their plasma energy comes out about 1.1 eV (0.9 along a, 1.6 along b and 0.4 along c), which is too rough to count as a value, and the plasmon gets none either.", "Up to 8 eV, the mean ε₂ of the transitions between bands has a local peak of 13 at 3.3 eV. It is already over 1 at 0.3 eV, the lowest energy that is looked at, so no onset is given.", "At 633 nm, by axis, ε is 7.0 + 2.4i along a, 10 + 15i along b and 12 + 6.9i along c. Depending on the polarisation, it reflects 22% along a, 43% along b and 35% along c, a contrast of 21 points.", "The absorption of a small sphere of it in water has no strong, clear peak between 0.5 and 5 eV, but rises to 57 μm² per μm³ by 5 eV. The sphere's plasmon needs ε₁ near −3.5 and a small ε₂.", "From 3.11 eV to 6.30 eV, ε₁ is negative for one polarisation and positive for another, and that is the widest of several such stretches. But to count as hyperbolic it has to be larger in size than ε₂ in both, and no such range is 0.05 eV wide. Within that stretch it comes nearest at 3.64 eV, where ε is 7.0 + 7.5i along a, −9.0 + 11i along b and 3.1 + 7.9i along c.", "The remaining notes are on the crystal's structure and ground state.", "Spin–orbit coupling takes the ground state's density of states at the Fermi level from 0.23 to 0.18 per eV per atom."]}, "run_times": {"this_property": ["r²SCAN+rVV10 single point with independent-particle optics (8 atoms, 240 k-points, 120-point k-mesh for the optics, 140 bands, k·p interpolation between the k-points): 52 s on 4 vCPUs (AMD EPYC)."]}}